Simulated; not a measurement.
{"step": "CoCp(CO)2* + H* → Co(CO)2* + CpH*", "abbreviations": {"CpH": "cyclopentadiene, C5H6", "Cp": "cyclopentadienyl, C5H5"}, "face": "CoSi(100)", "about": "Part of a network of reactions for the thermal atomic layer deposition of CoSi on itself. The slab was cut from the crystal at rev-vdW-DF2's lattice (a = 4.419 Å), and is 7.5 Å thick, with its lowest 50% of atoms held and Co and Si outermost. In rev-vdW-DF2 it had the lowest surface energy, by only 1 to 3%, of 29 endings of 6 low-index faces that aren't polar, each in its smallest cell, at chemical potentials midway between those of the film's equilibria with its two neighbouring solids. In rev-vdW-DF2's tests of this slab with Cl, CO and an adatom, a finer k-mesh than the energies' moved an energy of adsorption by up to 0.008 eV (0.5%), a wider cell (where the site was the same) by 0.005 eV (0.3%), and more held layers by 0.01 eV (0.7%), where the percentages are of those energies' mean size. The clean slab has no moment in rev-vdW-DF2, but r²SCAN+rVV10 has a magnetic state that is 20 meV an atom lower, which isn't used.", "method": "Plane-wave PAW DFT in our DFT code. rev-vdW-DF2 made the structures and vibrations, from starts that learned potentials proposed, and r²SCAN+rVV10, optB88-vdW and RPBE are single points on those structures. optB88-vdW is close kin to rev-vdW-DF2, so their agreement shows little, and RPBE has no dispersion, so it binds large fragments too weakly. A star marks what is adsorbed. Each fragment is alone in its cell on a clean face, where a film that grows is crowded and rough. Energies are electronic, with no zero-point energy unless they say so. The slab is Co64Si64, with its lowest 64 atoms held, in a cell of 1.56 nm² by 25 Å, with a dipole correction. Its k-mesh is 2×2 shifted for structures and 2×2 shifted for energies, which are extrapolated from a Gaussian smearing of 0.2 eV. Each energy had a search for lower electronic states. rev-vdW-DF2's also tested for a magnet, and the other methods have spin only where it found one. Wavenumbers are with the slab held still, so by the reduced mass the stretch of a bond to one of its atoms is too low, by up to about half where that atom is much the lighter. Reactants and products are each at their lowest found, and apart, from runs that aren't among those timed here. For a metal complex that any cycle doses, a whole silane, H2, O2, O3 and N2O, that is only among the forms in which it lands from the gas. Atoms count as bonded within 1.22 times the sum of their covalent radii plus 0.1 Å, and hollows of different stacking aren't told apart.", "search": "The learned potential PET-MAD began 64 scans, and refined the lowest. Another learned potential climbed from 32 copies of the lowest tops. DFT tried 3 of the lowest paths, and a lower one may exist. Moves between sites and conformers are taken to be faster than the step. One calculator jumped between all these structures, which is the likely cause of any warning on its trajectory's energy.", "known_errors": ["Against 15 barriers of small molecules on Ru, Rh, Ir and NiAl, derived from measurements (three are those of functionals that match molecular beams, one of them RPBE), the mean absolute error was 0.41 eV (46% of the mean size) in rev-vdW-DF2, 0.50 (55%) in r²SCAN+rVV10, 0.35 (39%) in optB88-vdW and 0.16 (18%) in RPBE. On average rev-vdW-DF2 put the 7 from the gas 0.56 eV (77%) too low, the 5 splittings on the surface 0.29 eV (31%) too low and the 3 recombinations 0.28 eV (22%) too high. In rev-vdW-DF2, 29 differences between them of over 0.2 eV (0.87 on average) were 58% off, and 86% had the right sign. So rev-vdW-DF2 missed our pass mark (0.2 eV and 25%, with differences under 50% off and 85% right in sign). RPBE met it. Trends between faces are barely tested. No measured case had a halogen, a precursor or a large ligand, or was on Mo or a silicide.", "In all 26 whole reactions that were checked against tabulated enthalpies (of metal halides, carbonyls and RuO₄), all four methods put the way from the gaseous precursor to the film too far uphill, by a mean 1.6 to 1.9 eV a molecule (47% to 57% of the mean size). Their spread doesn't show this error, and how it's shared among the steps is unknown.", "A random 162 steps were searched again on PET-MAD alone, about three times as hard and from another seed. In rev-vdW-DF2 its top was over 0.1 eV lower (about 14% of a typical barrier) in 24, and that much higher in 11. Only 10 of the lower ones were converged saddles that lead to the products, and those were at most 0.5 eV lower.", "As a test of the program alone, VASP made r²SCAN+rVV10 single points on the same structures for 1099 steps of smaller fragments without spin. Its barriers differed from our DFT code's by a mean 0.004 eV (0.6% of their mean size), and by at most 0.03."], "outcome": "On the lowest proposed path DFT couldn't converge this step's saddle, so the barrier is only an estimate, which may be too high or too low. The top is no stationary point: DFT relaxed it with its reacting coordinates held where PET-MAD's path was highest, and with springs on any other bond within the adsorbate that was about to part. Its distances from the slab were held too, as a first relaxation slid away from that point or was otherwise unsound. ", "reaction_energy_eV": {"rev-vdW-DF2": -0.6, "r²SCAN+rVV10": -0.49, "optB88-vdW": -0.53, "RPBE": -0.46, "range": "0.14 eV, 27% of their mean size (0.11 eV without RPBE)", "signs": "agree"}, "in_rev-vdW-DF2": {"apart": {"CoCp(CO)2*": "Co to 1 Co and 1 Si; C to 1 Co", "H*": "H to 1 Co and 1 Si", "Co(CO)2*": "Co to 2 Co and 2 Si; C to 1 Co", "CpH*": "C to 1 Co (×3); C to 1 Si"}, "at_the_top": {"bonds_to_the_slab_Å": {"Co1–Si(s)": [2.22, 2.29], "Co1–Co(s)": [2.49, 2.59, 2.68], "C6–Co(s)": [2.27], "C8–Co(s)": [2.11], "C12–Co(s)": [1.87], "H16–Co(s)": [1.55]}, "own_bonds_Å": {"C2–C4": 1.41, "C4–C6": 1.43, "C6–C8": 1.45, "C2–C10": 1.39, "C8–C10": 1.47, "Co1–C12": 1.96, "C12–O13": 1.18, "Co1–C14": 1.74, "C14–O15": 1.16}, "bader_charge_e": -0.83, "bader_charges_e": {"Co1": 0.09, "C2": -0.03, "C4": -0.06, "C6": -0.12, "C8": -0.17, "C10": -0.07, "C12": 0.73, "O13": -1.09, "C14": 0.86, "O15": -1.11}, "work_function_eV": {"clean": 4.79, "with_it": 5.02}, "d_band_centre_of_the_bonded_atoms_when_clean_eV": -1.12, "moment_of_the_cell_μB": 0.14, "largest_move_of_a_slab_atom_Å": 0.26, "wavenumbers_cm-1": "531i 53i 35 40 60 69 94 120 133 146 148 206 231 278 285 381 395 415 489 538 540 581 590 711 752 786 801 814 880 928 983 1029 1039 1062 1099 1231 1276 1301 1397 1429 1592 1814 1960 3024 3107 3114 3130 3157", "structure_Å": "Co1 0.00 0.00 1.17; C2 -0.63 -4.66 2.98; H3 -1.61 -4.99 3.32; C4 -0.22 -3.32 2.86; H5 -0.79 -2.45 3.17; C6 1.10 -3.28 2.31; H7 1.75 -2.41 2.31; C8 1.54 -4.65 2.14; H9 2.56 -4.96 2.39; C10 0.41 -5.48 2.57; H11 0.41 -6.57 2.56; C12 -1.77 -0.44 1.88; O13 -2.30 -0.43 2.93; C14 0.46 1.03 2.49; O15 0.73 1.73 3.37; H16 2.46 -4.48 0.73; Co(s) 0.38 -1.49 -0.91; Si(s) -0.68 0.79 -0.79; Si(s) 2.02 0.05 0.09; Co(s) 0.91 2.23 0.00; Co(s) -2.07 -0.85 0.08; Co(s) 1.09 -4.03 0.17"}}, "notes": ["Whatever has over nine atoms other than H is in a wider cell than the rest. Each energy is taken against its own cell's clean slab."], "doubts": ["Some of these results are doubtful; see the notes after them."], "notes_on_the_results": {"doubts": ["The top has a moment, but r²SCAN+rVV10 would make the whole slab a magnet. So that method ran without spin, and its energy includes rev-vdW-DF2's change with spin, of -0.00 eV."]}, "run_times": ["a search for a fragment's poses with the learned potential PET-MAD (143 atoms): 3,022 s on 16 vCPUs (AMD EPYC).", "a search for a step's saddles with the learned potential PET-MAD (144 atoms): 10,910 s on 16 vCPUs (AMD EPYC).", "rev-vdW-DF2 search for a saddle and its ends in our DFT code, with the learned potential PET-MAD choosing the steps (144 atoms): 30,696 s on 16 vCPUs (AMD EPYC).", "rev-vdW-DF2 relaxation of a slab in our DFT code (128 atoms): 64 s on 16 vCPUs (AMD EPYC).", "rev-vdW-DF2 single point on a slab in our DFT code, with a search for lower electronic states, 4 runs (128 to 144 atoms): 55 to 2,112 s each on 16 vCPUs (AMD EPYC, Intel Xeon).", "r²SCAN+rVV10 single point on a slab in our DFT code, with a search for lower electronic states, 2 runs (128 to 144 atoms): 196 to 217 s each on 16 vCPUs (AMD EPYC).", "optB88-vdW single point on a slab in our DFT code, with a search for lower electronic states, 2 runs (128 to 144 atoms): 63 to 753 s each on 16 vCPUs (AMD EPYC, Intel Xeon).", "RPBE single point on a slab in our DFT code, with a search for lower electronic states, 2 runs (128 to 144 atoms): 44 to 840 s each on 16 vCPUs (AMD EPYC, Intel Xeon).", "searches for saddles and their ends with a learned potential, and not DFT (144 atoms): 35 s on one shared H100.", "rev-vdW-DF2 relaxation of a held top in our DFT code, with the learned potential PET-MAD choosing the steps (144 atoms): 1,198 s on 16 vCPUs (Intel Xeon).", "rev-vdW-DF2 force constants of an adsorbate by finite differences in our DFT code, 3 runs (144 atoms): 1,942 to 4,295 s each on 16 vCPUs (AMD EPYC, Intel Xeon)."]}